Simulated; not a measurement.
{"formula": "AgBS2O8", "space_group": "P4/ncc", "property": "relaxed structure and formation energy", "method": {"name": "r²SCAN", "program": "dft", "known_error": "On oxides and halides in our tests, it missed measured formation enthalpies by 0.07 eV per atom and volumes by 1% on average. Its competing phases and elements may have used any of our builds. Put on one zero, their energies agreed within 0.13 meV per atom in nine of ten, but about one magnetic run in fifty ended in another state."}, "notes": ["A learned potential took the relaxation's first steps, and DFT finished it. No distortion of lower symmetry was looked for, except any that an order of spins or orbitals brings, so the crystal may be unstable against one.", "The hull is built from a list of measured and predicted phases of these elements, in the same method. Most of those were relaxed by a learned potential and then loosely by DFT, which in a few left the potential's cell as it was.", "In our tests the cohesive energies of 22 transition metals missed by 0.4 eV per atom on average, and a compound carries its elements' errors in proportion.", "A label such as O1 counts that element's sites, in the structure's order.", "Our list of phases has no other structure of this formula, so none was compared.", "r²SCAN puts Cu's and Ag's filled d levels too high, so such a compound's gap is typically 0.8 to 1.5 eV too narrow, and can close."], "values": {"formation_energy_eV_per_atom": -1.45, "energy_above_hull_meV_per_atom": 0, "cohesive_energy_eV_per_atom": 4.59, "band_gap_eV": 4.23, "gap_is_direct": false, "least_direct_gap_eV": 4.26, "density_g_per_cm3": 3.75, "volume_Å3_per_atom": 11.46, "magnetic_order": "none", "dimensions_of_bonding": 3, "is_polar": false, "nearest_neighbours_Å": {"S–O": 1.43, "B–O": 1.46, "Ag–O": 2.7}, "neighbours": {"Ag": "12 O (4 at 2.70, 4 at 2.73 and 4 at 3.17 Å) [distorted AgO₁₂ cuboctahedron]", "B": "4 O at 1.46 Å", "S": "4 O (2 at 1.43 and 2 at 1.54 Å)", "O1": "1 S at 1.43 Å and 2 Ag at 2.70 and 2.73 Å", "O2": "1 B at 1.46 Å, 1 S at 1.54 Å (B–O–S 128°) and 1 Ag at 3.17 Å"}, "shortest_distances_of_other_pairs_Å": {"Ag–S": 3.49, "Ag–Ag": 3.65}, "lowest_mixture_of_other_formulas": [{"formula": "B2S2O9", "space_group": "C2", "share_of_atoms": 0.542, "formation_energy_eV_per_atom": -1.733, "structure_is_from": "the Materials Project"}, {"formula": "Ag2S2O7", "space_group": "P-1", "share_of_atoms": 0.458, "formation_energy_eV_per_atom": -1.082, "structure_is_from": "the Materials Project"}], "energy_above_that_mixture_meV_per_atom": -15}, "structure": {"origin_choice": 2, "cell": {"a": 8.68, "c": 7.298}, "sites": [["Ag", "4c", 0.25, 0.25, 0.0749], ["B", "4b", 0.75, 0.25, 0], ["S", "8f", 0.0875, 0.9125, 0.25], ["O", "16g", 0.0616, 0.115, 0.8277], ["O", "16g", 0.1122, 0.7176, 0.8908]], "relaxed_in": "r²SCAN", "before_relaxation": {"source": "a calculated one from the Open Quantum Materials Database", "space_group": "P4/ncc", "origin_choice": 2, "cell": {"a": 8.562, "c": 7.242}, "sites": [["Ag", "4c", 0.25, 0.25, 0.0717], ["B", "4b", 0.75, 0.25, 0], ["S", "8f", 0.0847, 0.9153, 0.25], ["O", "16g", 0.0661, 0.1113, 0.8315], ["O", "16g", 0.1088, 0.7195, 0.8903]]}}, "notes_on_the_results": {"notes": ["Through its 12 O, Ag shares faces with 2 Ag, edges with 4 S, and corners with 4 B and 4 S. Through its 4 O, B shares corners with 4 Ag and 4 S. Through its 4 O, S shares edges with 2 Ag, and corners with 2 Ag and 2 B.", "The formation energy is relative to fcc Ag, α-rhombohedral B, orthorhombic S₈ and O₂ molecules.", "The relaxed crystal is itself among the listed phases, one from OQMD.", "No moments survive from a start with parallel spins.", "The band gap is indirect, from a point near k = (0.5, 0.5, 0.34) to Γ. The least direct gap lies at Γ. Here k is in the reciprocal axes of the conventional cell."]}, "run_times": {"relaxation_and_ground_state": ["The learned potential PET-MAD, first guess at the structure, which DFT may not use (48 atoms): 17 s on 4 vCPUs (AMD EPYC).", "r²SCAN single point (48 atoms, 16 k-points, spin-polarised): 26 s on 4 vCPUs (AMD EPYC).", "r²SCAN relaxation, 2 runs (48 atoms): 13 s (72 k-points, 2 steps) and 20 s (16 k-points, 7 steps) on 16 vCPUs (AMD EPYC).", "r²SCAN single point with band energies, 2 runs (48 atoms, 16 k-points): 13 s (bands at 21 k-points) and 14 s (bands at 28 k-points) on 16 vCPUs (AMD EPYC).", "Together these used 19 vCPU-minutes."]}}